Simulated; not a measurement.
{"formula": "Ca3Ni4Sn2", "space_group": "C2/m", "property": "electric field gradients and quadrupole couplings", "method": {"name": "r²SCAN", "program": "our DFT code", "known_error": "In our tests on 74 crystals, 83 quadrupole couplings of various elements lay typically 10% from the measured ones, and within 25% four times in five, though small ones can be far off."}, "notes": ["The gradients are for atoms at rest. Vzz is the tensor's principal value of largest size. A coupling is the size of eQVzz/h, for the isotope's tabulated quadrupole moment Q (Stone, IAEA, INDC(NDS)-0833, 2021). A site's number counts its element's sites in the structure's order.", "Spin–orbit coupling is left out, which can move the gradients at and beside Sn. In our tests it moved some heavy elements' by next to nothing, and Bi's in Bi₂Se₃ by over half."], "caution": "Some of these results are doubtful; see the notes after them.", "structure": {"cell": {"a": 10.337, "b": 4.298, "c": 8.341, "beta": 100.11}, "sites": [["Ca", "2a", 0, 0, 0], ["Ca", "4i", 0.374, 0, 0.6168], ["Ni", "4i", 0.0828, 0, 0.6291], ["Ni", "4i", 0.2554, 0, 0.917], ["Sn", "4i", 0.3226, 0, 0.224]], "relaxed_in": "r²SCAN", "starting_structure": "a calculated one from the Alexandria database"}, "values": {"sites": {"Ca1": {"Vzz_1e21_V_per_m2": -3.47, "asymmetry": 0.29, "Vzz_axis": "towards a neighbouring Ni", "isotope": "43Ca", "quadrupole_coupling_size_MHz": 3.43, "highest_NQR_line_MHz": 0.728}, "Ca2": {"Vzz_1e21_V_per_m2": -2.28, "asymmetry": 0.83, "Vzz_axis": "at 26° to its shortest bond (to Ni)", "isotope": "43Ca", "quadrupole_coupling_size_MHz": 2.25, "highest_NQR_line_MHz": 0.447}, "Ni1": {"Vzz_1e21_V_per_m2": -3.72, "asymmetry": 0.73, "isotope": "61Ni", "quadrupole_coupling_size_MHz": 14.6, "highest_NQR_line_MHz": 7.91}, "Ni2": {"Vzz_1e21_V_per_m2": 3.19, "asymmetry": 0.49, "isotope": "61Ni", "quadrupole_coupling_size_MHz": 12.5, "highest_NQR_line_MHz": 6.49}, "Sn": {"Vzz_1e21_V_per_m2": 17.0, "asymmetry": 0.24}}}, "ground_state": {"method": "r²SCAN", "program": "our DFT code", "energy_above_hull_meV_per_atom": 73, "magnetic_order": "none"}, "notes_on_the_results": {"notes": ["The gradient at Ni1 and Ni2 is less sure than the known error says. In our repeats of gradients over 0.3 × 10²¹ V/m² that passed our other checks, our DFT code's and VASP's sizes differed by over a quarter at 17 of 48 sites of Ni and 12 of 44 of Ir, against 4% of all others.", "At Ni1, Ni2 and Sn, a coarser mesh of k-points may change the gradient by up to a quarter, or by 0.04 × 10²¹ V/m² where it is small.", "Where the asymmetry is near 1, Vzz's sign and axis say little."]}, "run_times": {"this_property": ["Our DFT code, r²SCAN single point with electric field gradients, 2 runs (9 atoms): 32 s (1,176 k-points) and 68 s (2,430 k-points) on 16 vCPUs."]}}